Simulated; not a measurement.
{"formula": "Ca4RhBi", "space_group": "C2/c", "property": "orbital make-up of the electronic states", "method": {"name": "r²SCAN, with Löwdin's projections of the states", "program": "our DFT code", "known_error": "In our tests on 61 crystals, our DFT code and VASP agreed within 0.05 eV on a centre and 1 point on a share nine times in ten, but another choice of orbitals often changes a share by 10 to 60% of itself, and typically moves a centre by 0.1 eV, or by 0.3 for an early metal's d and 0.7 for a metal's p."}, "notes": ["Our DFT code projects the states on free atoms' orbitals, made orthogonal by Löwdin's method, and our own script averages over energy, so counts and shares are approximate.", "The values leave out spin–orbit coupling."], "caution": "Some of these results are doubtful; see the notes after them.", "structure": {"cell": {"a": 9.446, "b": 14.04, "c": 6.402, "beta": 118.51}, "sites": [["Ca", "8f", 0.1132, 0.1678, 0.0774], ["Ca", "8f", 0.2236, 0.4392, 0.3125], ["Rh", "4e", 0, 0.0014, 0.25], ["Bi", "4e", 0, 0.6338, 0.25]], "relaxed_in": "r²SCAN", "starting_structure": "a calculated one from the Alexandria database"}, "values": {"filled_shells": null, "shares_at_the_fermi_level_percent": null}, "ground_state": {"method": "r²SCAN", "program": "our DFT code", "energy_above_hull_meV_per_atom": 41, "magnetic_order": "ferromagnetic", "kind_of_order_is_decided_in_this_method": false}, "notes_on_the_results": {"notes": ["A run for this analysis departs from the ground state's: a moment differs by 0.21 μB. So one of the two isn't converged, or they are in different states. For that reason its figures, which follow, don't count as the crystal's values. Filled states per atom, of the shells that this analysis covers, with their centre, and in brackets their mean energies around the 10% and the 90% mark: Rh 4d, 9.0 electrons at −1.97 eV (−2.54 to −1.29); Bi 6s, 1.9 electrons at −10.99 eV (−11.09 to −9.38); Bi 6p, 4.9 electrons at −2.47 eV (−3.45 to −1.31). Energies are from the Fermi level, and states are counted down to −12 eV, or −17 for Bi 6s and Bi 6p. A shell may have gaps between its marks, and a little weight in a distant band can pull either one far out.", "A run for this analysis departs from the ground state's: a moment differs by 0.21 μB. So one of the two isn't converged, or they are in different states. For that reason its figures, which follow, don't count as the crystal's values. States at the Fermi level, per eV and per atom of each element: Ca 3d 0.271, Rh 4d 0.102, Bi 6s 0.015 and Bi 6p 0.207. So the states there are 48% Ca 3d, 4% Rh 4d, 1% Bi 6s, 9% Bi 6p and 38% in other orbitals. The d shell of Ca is wide enough to take in part of its neighbours' states, so its share can be too high. All the states, of both spins, per eV and atom: 0.380 at the Fermi level. Below it they average 0.525 over 0.3 eV and 0.443 over 1.5 eV, and above it 0.484 and 0.741. Within 1.5 eV of the Fermi level, and averaged over about 0.1 eV, that density is highest (1.10) at +1.35 eV. It is lowest (0.19) at −0.70 eV.", "The remaining notes are on the crystal's structure and ground state.", "The magnetic order is undecided, since a rougher run with opposed spins, which are slight within the atomic spheres, ended near or below parallel spins and wasn't followed up. DFT often gives a metal weak moments that the real one lacks, so this one's may not be real."]}, "run_times": {"this_property": ["Our DFT code, r²SCAN single point with density of states, 8 runs (12 atoms, 972-point k-mesh for the density of states, spin-polarised): from 2.3 min (175 k-points) to 5.3 min (640 k-points) on 16 vCPUs (AMD EPYC), summing to 31 min.", "Of these, the runs added for the analysis of the shells (methods run: r²SCAN) used 4.3 vCPU-hours.", "Of these, the runs added for the analysis of the Fermi level (methods run: r²SCAN) used 4.0 vCPU-hours.", "A calculation may also rest on runs that weren't added for it."]}}